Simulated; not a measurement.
{"series": "Single H atoms in oxygen vacancies in amorphous In–Ga–Zn oxide (In:Ga:Zn = 2:1:2)", "what_changes": "the site, named by the metals about the O that was taken out", "about": "These values are gathered from the members' own records, and the series may have further members that aren't given here. A pair of members is compared in the methods that have both. The methods disagree on it if two put it in opposite orders, each by more than any stated margin, and it's otherwise too close to tell if one is within that margin. Signs are counted likewise. A percentage is null where the mean size is within the margin. Agreement between methods doesn't show that they're right.", "quantities": [{"quantity": "the level (+1/−1) from the conduction edge, in eV"}, {"quantity": "the level (+1/−1) from the conduction edge once each charge has made the most downhill of its lowest few hops, if any, in eV"}, {"quantity": "the formation energy at charge +1, in eV", "methods_and_checks": ["Plane-wave PAW DFT, in periodic amorphous cells of about 72 metal atoms that a learned potential quenched and r²SCAN relaxed. r²SCAN found the structures, and the hybrids are single points there. DD-PBE0 has 1/ε∞ of exact exchange, and HISS is a double range-separated hybrid. \"HSE06, relaxed\" is no single point, but has each structure converged again in HSE06. At each charge DFT relaxed starting structures about the site, and for a full shell that stayed there a learned potential proposed more. The lowest form at the site was taken, which needn't be the lowest in the cell. Where hops were searched, it then settled, step by step, into any lower minimum that it reaches with its electrons kept, either over less than 0.2 eV or, if that minimum is no hop away, by a way no higher than its lowest hop. Values are for the settled form unless they say otherwise. Only forms with the H on metal were searched, and a hydroxyl beside trapped electrons may lie lower. Further electrons count as the defect's if a metal within 4.2 Å of the H has a good share of them, so their trap may be a new bond beside it. Some starts at −1 moved metals or an O by 1 to 3 Å to make room for one, and how fast such a form arises is unknown. The learned potential followed up only the first round of those starts, and only where that gave a new or lower form. A formation energy has the Fermi level at the conduction edge, counts O from ½O₂ and H from ½H₂ at rest, and has Kumagai and Oba's correction for a charge's images. A level (q/q′) is the Fermi level at which those charges tie. Levels are counted from the same method's conduction edge in the perfect cell, with its atoms at rest, so a negative one is in the gap and a positive one in the band. A site that has no such form, as one that traps nothing, has no value. From each method's conduction edge, 29 levels lay on average 0.57 eV higher in r²SCAN than in the RPA with G₀W₀'s edge, and 0.40 higher in HSE06 (19 and 14% of G₀W₀'s gap). DD-PBE0's and HISS's differed from the RPA's by 2 and 5% of it (root mean squares), though their gaps are 17% wider. In a larger sample r²SCAN's offset from the RPA was about 60% greater in Ga₂O₃ than in In-rich films, and HSE06's 35% (from seven and eight levels), so both probably understate a fall in levels with Ga. Shallow forms may ionise in a larger cell, and are commonest in films with little Ga. We found no measured thermodynamic level or formation energy of this defect in an amorphous film, so those and their trends with composition are unchecked. In crystalline ZnO, r²SCAN makes H on an O site a shallow donor, as is observed. Five of hydrogen's harmonic wavenumbers in crystalline ZnO and In₂O₃ were 5.3% from measured ones in r²SCAN (root mean square, with the stretches' anharmonicity taken out), which just misses our bar of 5%. This defect's two were 8% low and 5% high. HSE06's gap of amorphous InGaZnO₄ is 21% under measured ones, and DD-PBE0's and HISS's are 8 to 9% over."], "members": [{"member": "cell 1, site 77 (In3)", "r²SCAN": 2.82, "HSE06": 2.78, "DD-PBE0": 3.15, "HISS": 3.32, "HSE06, relaxed": 2.81}, {"member": "cell 1, site 81 (InGaZn2)", "r²SCAN": 3.22, "HSE06": 3.34, "DD-PBE0": 3.74, "HISS": 4.08, "HSE06, relaxed": 3.34}, {"member": "cell 1, site 93 (In3Zn)", "r²SCAN": 2.58, "HSE06": 2.55, "DD-PBE0": 2.92, "HISS": 3.09, "HSE06, relaxed": 2.58}, {"member": "cell 2, site 106 (Ga2Zn)", "r²SCAN": 3.15, "HSE06": 3.17, "DD-PBE0": 3.54, "HISS": 3.72, "HSE06, relaxed": 3.21}, {"member": "cell 2, site 93 (In2GaZn)", "r²SCAN": 2.94, "HSE06": 2.9, "DD-PBE0": 3.27, "HISS": 3.4, "HSE06, relaxed": 2.94}, {"member": "cell 2, site 97 (InGaZn)", "r²SCAN": 2.96, "HSE06": 3.02, "DD-PBE0": 3.41, "HISS": 3.69, "HSE06, relaxed": 3.05}, {"member": "cell 3, site 115 (In3Ga)", "r²SCAN": 3.34, "HSE06": 3.25, "DD-PBE0": 3.63, "HISS": 3.85, "HSE06, relaxed": 3.28}, {"member": "cell 3, site 116 (In3Ga)", "r²SCAN": 3.26, "HSE06": 3.23, "DD-PBE0": 3.61, "HISS": 3.86, "HSE06, relaxed": 3.25}, {"member": "cell 3, site 140 (In2Zn2)", "r²SCAN": 3.2, "HSE06": 3.27, "DD-PBE0": 3.65, "HISS": 3.94, "HSE06, relaxed": 3.3}, {"member": "cell 4, site 117 (In2Zn2)", "r²SCAN": 2.69, "HSE06": 2.57, "DD-PBE0": 2.92, "HISS": 3.02, "HSE06, relaxed": 2.62}, {"member": "cell 4, site 146 (InGaZn)", "HSE06": 3.18, "DD-PBE0": 3.54, "HISS": 3.71, "HSE06, relaxed": 3.23}, {"member": "cell 4, site 157 (InGa2)", "note": "Its defect led to a lower form of the cell.", "r²SCAN": 2.27, "HSE06": 2.51, "DD-PBE0": 2.92, "HISS": 3.5, "HSE06, relaxed": 2.53}, {"member": "cell 5, site 114 (Ga2Zn)", "r²SCAN": 2.73, "HSE06": 2.89, "DD-PBE0": 3.28, "HISS": 3.64, "HSE06, relaxed": 2.91}, {"member": "cell 5, site 157 (InGaZn)", "r²SCAN": 3.29, "HSE06": 3.4, "DD-PBE0": 3.78, "HISS": 4.04, "HSE06, relaxed": 3.42}, {"member": "cell 5, site 159 (GaZn3)", "r²SCAN": 3.0, "HSE06": 3.09, "DD-PBE0": 3.47, "HISS": 3.7, "HSE06, relaxed": 3.12}, {"member": "cell 6, site 117 (In2Zn)", "r²SCAN": 2.64, "HSE06": 2.67, "DD-PBE0": 3.05, "HISS": 3.28, "HSE06, relaxed": 2.7}, {"member": "cell 6, site 78 (InZn3)"}, {"member": "cell 6, site 87 (In3Zn)", "r²SCAN": 3.15, "HSE06": 3.28, "DD-PBE0": 3.67, "HISS": 3.96, "HSE06, relaxed": 3.31}, {"member": "cell 7, site 105 (In2Zn)", "r²SCAN": 2.66, "HSE06": 2.51, "DD-PBE0": 2.85, "HISS": 2.89, "HSE06, relaxed": 2.55}, {"member": "cell 7, site 113 (InGaZn)", "r²SCAN": 2.43, "HSE06": 2.46, "DD-PBE0": 2.82, "HISS": 2.98, "HSE06, relaxed": 2.5}, {"member": "cell 7, site 71 (In2Ga)", "r²SCAN": 2.41, "HSE06": 2.28, "DD-PBE0": 2.63, "HISS": 2.68, "HSE06, relaxed": 2.26}]}, {"quantity": "the formation energy at charge −1, in eV", "methods_and_checks": ["Plane-wave PAW DFT, in periodic amorphous cells of about 72 metal atoms that a learned potential quenched and r²SCAN relaxed. r²SCAN found the structures, and the hybrids are single points there. DD-PBE0 has 1/ε∞ of exact exchange, and HISS is a double range-separated hybrid. \"HSE06, relaxed\" is no single point, but has each structure converged again in HSE06. At each charge DFT relaxed starting structures about the site, and for a full shell that stayed there a learned potential proposed more. The lowest form at the site was taken, which needn't be the lowest in the cell. Where hops were searched, it then settled, step by step, into any lower minimum that it reaches with its electrons kept, either over less than 0.2 eV or, if that minimum is no hop away, by a way no higher than its lowest hop. Values are for the settled form unless they say otherwise. Only forms with the H on metal were searched, and a hydroxyl beside trapped electrons may lie lower. Further electrons count as the defect's if a metal within 4.2 Å of the H has a good share of them, so their trap may be a new bond beside it. Some starts at −1 moved metals or an O by 1 to 3 Å to make room for one, and how fast such a form arises is unknown. The learned potential followed up only the first round of those starts, and only where that gave a new or lower form. A formation energy has the Fermi level at the conduction edge, counts O from ½O₂ and H from ½H₂ at rest, and has Kumagai and Oba's correction for a charge's images. A level (q/q′) is the Fermi level at which those charges tie. Levels are counted from the same method's conduction edge in the perfect cell, with its atoms at rest, so a negative one is in the gap and a positive one in the band. A site that has no such form, as one that traps nothing, has no value. From each method's conduction edge, 29 levels lay on average 0.57 eV higher in r²SCAN than in the RPA with G₀W₀'s edge, and 0.40 higher in HSE06 (19 and 14% of G₀W₀'s gap). DD-PBE0's and HISS's differed from the RPA's by 2 and 5% of it (root mean squares), though their gaps are 17% wider. In a larger sample r²SCAN's offset from the RPA was about 60% greater in Ga₂O₃ than in In-rich films, and HSE06's 35% (from seven and eight levels), so both probably understate a fall in levels with Ga. Shallow forms may ionise in a larger cell, and are commonest in films with little Ga. We found no measured thermodynamic level or formation energy of this defect in an amorphous film, so those and their trends with composition are unchecked. In crystalline ZnO, r²SCAN makes H on an O site a shallow donor, as is observed. Five of hydrogen's harmonic wavenumbers in crystalline ZnO and In₂O₃ were 5.3% from measured ones in r²SCAN (root mean square, with the stretches' anharmonicity taken out), which just misses our bar of 5%. This defect's two were 8% low and 5% high. HSE06's gap of amorphous InGaZnO₄ is 21% under measured ones, and DD-PBE0's and HISS's are 8 to 9% over."], "members": [{"member": "cell 1, site 77 (In3)", "r²SCAN": 4.81, "HSE06": 4.37, "DD-PBE0": 4.02, "HISS": 4.33, "HSE06, relaxed": 4.33}, {"member": "cell 1, site 81 (InGaZn2)", "r²SCAN": 5.79, "HSE06": 5.58, "DD-PBE0": 5.27, "HISS": 5.81, "HSE06, relaxed": 5.52}, {"member": "cell 1, site 93 (In3Zn)", "r²SCAN": 4.99, "HSE06": 4.69, "DD-PBE0": 4.37, "HSE06, relaxed": 4.63}, {"member": "cell 2, site 106 (Ga2Zn)", "note": "Its trapped form is shallow in r²SCAN.", "r²SCAN": 5.59, "HSE06": 5.33, "DD-PBE0": 5.02, "HISS": 5.45, "HSE06, relaxed": 5.25}, {"member": "cell 2, site 93 (In2GaZn)", "note": "Its trapped form is shallow in r²SCAN.", "r²SCAN": 4.46, "HSE06": 4.19, "DD-PBE0": 3.9, "HISS": 4.33, "HSE06, relaxed": 4.11}, {"member": "cell 2, site 97 (InGaZn)", "note": "Its trapped form is shallow in r²SCAN.", "r²SCAN": 4.47, "HSE06": 4.3, "DD-PBE0": 4.01, "HISS": 4.59, "HSE06, relaxed": 4.23}, {"member": "cell 3, site 115 (In3Ga)", "note": "Its trapped form is shallow in r²SCAN.", "r²SCAN": 5.73, "HSE06": 5.13, "DD-PBE0": 4.79, "HISS": 5.02, "HSE06, relaxed": 5.08}, {"member": "cell 3, site 116 (In3Ga)", "note": "Its trapped form is shallow in r²SCAN.", "r²SCAN": 5.28, "HSE06": 4.93, "DD-PBE0": 4.64, "HISS": 5.06}, {"member": "cell 3, site 140 (In2Zn2)", "note": "Its trapped form is shallow in r²SCAN.", "r²SCAN": 5.21, "HSE06": 4.96, "DD-PBE0": 4.66, "HISS": 5.18, "HSE06, relaxed": 4.92}, {"member": "cell 4, site 117 (In2Zn2)", "note": "Its trapped form is shallow in r²SCAN.", "r²SCAN": 4.66, "HSE06": 4.25, "DD-PBE0": 3.93, "HISS": 4.3, "HSE06, relaxed": 4.24}, {"member": "cell 4, site 146 (InGaZn)", "note": "Its trapped form is shallow in r²SCAN.", "r²SCAN": 5.0}, {"member": "cell 4, site 157 (InGa2)", "note": "Its defect led to a lower form of the cell.", "r²SCAN": 4.7, "HSE06": 4.28, "DD-PBE0": 3.93, "HISS": 4.17, "HSE06, relaxed": 4.24}, {"member": "cell 5, site 114 (Ga2Zn)", "note": "Its trapped form is shallow in r²SCAN.", "r²SCAN": 4.62, "HSE06": 4.37, "DD-PBE0": 4.06, "HISS": 4.59, "HSE06, relaxed": 4.33}, {"member": "cell 5, site 157 (InGaZn)", "note": "Its trapped form is shallow in r²SCAN.", "r²SCAN": 4.84, "HSE06": 4.51, "DD-PBE0": 4.18, "HISS": 4.54, "HSE06, relaxed": 4.48}, {"member": "cell 5, site 159 (GaZn3)", "r²SCAN": 4.45, "HSE06": 3.98, "DD-PBE0": 3.62, "HISS": 3.74, "HSE06, relaxed": 3.95}, {"member": "cell 6, site 117 (In2Zn)", "r²SCAN": 4.22, "HSE06": 3.94, "DD-PBE0": 3.59, "HISS": 3.89, "HSE06, relaxed": 3.9}, {"member": "cell 6, site 78 (InZn3)", "r²SCAN": 4.46, "HSE06": 4.2, "DD-PBE0": 3.87, "HISS": 4.26, "HSE06, relaxed": 4.16}, {"member": "cell 6, site 87 (In3Zn)", "r²SCAN": 4.54, "HSE06": 4.18, "DD-PBE0": 3.83, "HISS": 4.11, "HSE06, relaxed": 4.11}, {"member": "cell 7, site 105 (In2Zn)", "note": "Its trapped form is shallow in r²SCAN.", "r²SCAN": 4.42, "HSE06": 4.06, "DD-PBE0": 3.72, "HISS": 4.01, "HSE06, relaxed": 4.02}, {"member": "cell 7, site 113 (InGaZn)", "note": "Its trapped form is shallow in r²SCAN.", "r²SCAN": 4.47, "HSE06": 4.13, "DD-PBE0": 3.79, "HISS": 4.09, "HSE06, relaxed": 4.09}, {"member": "cell 7, site 71 (In2Ga)", "note": "Its trapped form is shallow in r²SCAN.", "r²SCAN": 4.76, "HSE06": 4.38, "DD-PBE0": 4.05, "HISS": 4.39, "HSE06, relaxed": 4.32}]}, {"quantity": "the energy of filling the same site's vacancy from H₂, from charge 0 to +1, for each H and with electrons at the conduction edge, in eV", "methods_and_checks": ["Plane-wave PAW DFT, in periodic amorphous cells of about 72 metal atoms that a learned potential quenched and r²SCAN relaxed. r²SCAN found the structures, and the hybrids are single points there. DD-PBE0 has 1/ε∞ of exact exchange, and HISS is a double range-separated hybrid. \"HSE06, relaxed\" is no single point, but has each structure converged again in HSE06. At each charge DFT relaxed starting structures about the site, and for a full shell that stayed there a learned potential proposed more. The lowest form at the site was taken, which needn't be the lowest in the cell. Where hops were searched, it then settled, step by step, into any lower minimum that it reaches with its electrons kept, either over less than 0.2 eV or, if that minimum is no hop away, by a way no higher than its lowest hop. Values are for the settled form unless they say otherwise. Only forms with the H on metal were searched, and a hydroxyl beside trapped electrons may lie lower. Further electrons count as the defect's if a metal within 4.2 Å of the H has a good share of them, so their trap may be a new bond beside it. Some starts at −1 moved metals or an O by 1 to 3 Å to make room for one, and how fast such a form arises is unknown. The learned potential followed up only the first round of those starts, and only where that gave a new or lower form. A formation energy has the Fermi level at the conduction edge, counts O from ½O₂ and H from ½H₂ at rest, and has Kumagai and Oba's correction for a charge's images. A level (q/q′) is the Fermi level at which those charges tie. Levels are counted from the same method's conduction edge in the perfect cell, with its atoms at rest, so a negative one is in the gap and a positive one in the band. A site that has no such form, as one that traps nothing, has no value. From each method's conduction edge, 29 levels lay on average 0.57 eV higher in r²SCAN than in the RPA with G₀W₀'s edge, and 0.40 higher in HSE06 (19 and 14% of G₀W₀'s gap). DD-PBE0's and HISS's differed from the RPA's by 2 and 5% of it (root mean squares), though their gaps are 17% wider. In a larger sample r²SCAN's offset from the RPA was about 60% greater in Ga₂O₃ than in In-rich films, and HSE06's 35% (from seven and eight levels), so both probably understate a fall in levels with Ga. Shallow forms may ionise in a larger cell, and are commonest in films with little Ga. We found no measured thermodynamic level or formation energy of this defect in an amorphous film, so those and their trends with composition are unchecked. In crystalline ZnO, r²SCAN makes H on an O site a shallow donor, as is observed. Five of hydrogen's harmonic wavenumbers in crystalline ZnO and In₂O₃ were 5.3% from measured ones in r²SCAN (root mean square, with the stretches' anharmonicity taken out), which just misses our bar of 5%. This defect's two were 8% low and 5% high. HSE06's gap of amorphous InGaZnO₄ is 21% under measured ones, and DD-PBE0's and HISS's are 8 to 9% over."], "members": [{"member": "cell 1, site 77 (In3)", "r²SCAN": -0.53, "HSE06": -0.3, "DD-PBE0": 0.02, "HISS": -0.16}, {"member": "cell 1, site 81 (InGaZn2)", "r²SCAN": -1.11, "HSE06": -0.86, "DD-PBE0": -0.53, "HSE06, relaxed": -0.85}, {"member": "cell 2, site 106 (Ga2Zn)", "HSE06": -0.6, "DD-PBE0": -0.28, "HSE06, relaxed": -0.55}, {"member": "cell 2, site 93 (In2GaZn)", "r²SCAN": -0.99, "HSE06": -0.76, "HISS": -0.68, "HSE06, relaxed": -0.71}, {"member": "cell 2, site 97 (InGaZn)", "r²SCAN": -0.83, "HSE06": -0.66, "DD-PBE0": -0.33, "HSE06, relaxed": -0.62}, {"member": "cell 3, site 115 (In3Ga)", "r²SCAN": -0.83, "HSE06": -0.55, "DD-PBE0": -0.21, "HISS": -0.28}, {"member": "cell 3, site 116 (In3Ga)", "r²SCAN": -0.7, "HSE06": -0.51, "DD-PBE0": -0.18, "HISS": -0.37, "HSE06, relaxed": -0.47}, {"member": "cell 3, site 140 (In2Zn2)", "r²SCAN": -0.81, "DD-PBE0": -0.28, "HISS": -0.45}, {"member": "cell 4, site 117 (In2Zn2)", "note": "The bare vacancy is shallow in r²SCAN.", "r²SCAN": -0.69, "DD-PBE0": -0.26, "HISS": -0.51, "HSE06, relaxed": -0.54}, {"member": "cell 5, site 114 (Ga2Zn)", "HSE06": -0.75, "DD-PBE0": -0.42, "HSE06, relaxed": -0.72}, {"member": "cell 5, site 157 (InGaZn)", "r²SCAN": -0.2, "HSE06": 0.09, "HISS": 0.29, "HSE06, relaxed": 0.11}, {"member": "cell 5, site 159 (GaZn3)", "r²SCAN": -1.21, "HISS": -0.66}, {"member": "cell 6, site 117 (In2Zn)", "r²SCAN": -0.83, "HSE06": -0.66, "DD-PBE0": -0.33, "HISS": -0.59, "HSE06, relaxed": -0.62}, {"member": "cell 6, site 78 (InZn3)"}, {"member": "cell 6, site 87 (In3Zn)", "r²SCAN": -0.64, "HSE06": -0.18, "DD-PBE0": 0.17, "HISS": 0.17, "HSE06, relaxed": -0.16}, {"member": "cell 7, site 105 (In2Zn)", "note": "The bare vacancy is shallow in r²SCAN.", "r²SCAN": -0.8, "HSE06": -0.63, "DD-PBE0": -0.32, "HSE06, relaxed": -0.53}, {"member": "cell 7, site 113 (InGaZn)", "r²SCAN": -0.59, "HSE06": -0.4, "DD-PBE0": -0.07, "HISS": -0.22, "HSE06, relaxed": -0.36}, {"member": "cell 7, site 71 (In2Ga)", "HSE06": -0.48, "DD-PBE0": -0.17, "HISS": -0.49, "HSE06, relaxed": -0.51}]}, {"quantity": "the energy of filling the same site's vacancy from H₂, from charge +2 to +1, for each H and with electrons at the conduction edge, in eV", "methods_and_checks": ["Plane-wave PAW DFT, in periodic amorphous cells of about 72 metal atoms that a learned potential quenched and r²SCAN relaxed. r²SCAN found the structures, and the hybrids are single points there. DD-PBE0 has 1/ε∞ of exact exchange, and HISS is a double range-separated hybrid. \"HSE06, relaxed\" is no single point, but has each structure converged again in HSE06. At each charge DFT relaxed starting structures about the site, and for a full shell that stayed there a learned potential proposed more. The lowest form at the site was taken, which needn't be the lowest in the cell. Where hops were searched, it then settled, step by step, into any lower minimum that it reaches with its electrons kept, either over less than 0.2 eV or, if that minimum is no hop away, by a way no higher than its lowest hop. Values are for the settled form unless they say otherwise. Only forms with the H on metal were searched, and a hydroxyl beside trapped electrons may lie lower. Further electrons count as the defect's if a metal within 4.2 Å of the H has a good share of them, so their trap may be a new bond beside it. Some starts at −1 moved metals or an O by 1 to 3 Å to make room for one, and how fast such a form arises is unknown. The learned potential followed up only the first round of those starts, and only where that gave a new or lower form. A formation energy has the Fermi level at the conduction edge, counts O from ½O₂ and H from ½H₂ at rest, and has Kumagai and Oba's correction for a charge's images. A level (q/q′) is the Fermi level at which those charges tie. Levels are counted from the same method's conduction edge in the perfect cell, with its atoms at rest, so a negative one is in the gap and a positive one in the band. A site that has no such form, as one that traps nothing, has no value. From each method's conduction edge, 29 levels lay on average 0.57 eV higher in r²SCAN than in the RPA with G₀W₀'s edge, and 0.40 higher in HSE06 (19 and 14% of G₀W₀'s gap). DD-PBE0's and HISS's differed from the RPA's by 2 and 5% of it (root mean squares), though their gaps are 17% wider. In a larger sample r²SCAN's offset from the RPA was about 60% greater in Ga₂O₃ than in In-rich films, and HSE06's 35% (from seven and eight levels), so both probably understate a fall in levels with Ga. Shallow forms may ionise in a larger cell, and are commonest in films with little Ga. We found no measured thermodynamic level or formation energy of this defect in an amorphous film, so those and their trends with composition are unchecked. In crystalline ZnO, r²SCAN makes H on an O site a shallow donor, as is observed. Five of hydrogen's harmonic wavenumbers in crystalline ZnO and In₂O₃ were 5.3% from measured ones in r²SCAN (root mean square, with the stretches' anharmonicity taken out), which just misses our bar of 5%. This defect's two were 8% low and 5% high. HSE06's gap of amorphous InGaZnO₄ is 21% under measured ones, and DD-PBE0's and HISS's are 8 to 9% over."], "members": [{"member": "cell 1, site 77 (In3)", "r²SCAN": -0.73, "HSE06": -0.98, "DD-PBE0": -1.36, "HISS": -1.55, "HSE06, relaxed": -0.99}, {"member": "cell 1, site 81 (InGaZn2)", "r²SCAN": -0.83, "HSE06": -1.01, "DD-PBE0": -1.38, "HISS": -1.46}, {"member": "cell 2, site 106 (Ga2Zn)", "r²SCAN": 0.06, "HSE06": -0.05, "DD-PBE0": -0.42, "HISS": -0.41, "HSE06, relaxed": -0.08}, {"member": "cell 2, site 93 (In2GaZn)", "r²SCAN": -0.12, "HSE06": -0.08, "DD-PBE0": -0.44, "HISS": -0.35, "HSE06, relaxed": -0.11}, {"member": "cell 2, site 97 (InGaZn)", "r²SCAN": -0.08, "HSE06": -0.17, "DD-PBE0": -0.53, "HISS": -0.45, "HSE06, relaxed": -0.19}, {"member": "cell 3, site 115 (In3Ga)", "r²SCAN": 0.01, "HSE06": -0.2, "HISS": -0.7, "HSE06, relaxed": -0.23}, {"member": "cell 3, site 116 (In3Ga)", "r²SCAN": -0.37, "HISS": -0.97, "HSE06, relaxed": -0.55}, {"member": "cell 3, site 140 (In2Zn2)", "r²SCAN": -0.59, "HSE06": -0.84, "DD-PBE0": -1.24, "HISS": -1.6, "HSE06, relaxed": -0.87}, {"member": "cell 4, site 117 (In2Zn2)", "r²SCAN": 0.19, "HSE06": 0.08, "HISS": -0.14, "HSE06, relaxed": 0.04}, {"member": "cell 5, site 114 (Ga2Zn)", "r²SCAN": -1.66, "HSE06": -1.82, "DD-PBE0": -2.19, "HISS": -2.29, "HSE06, relaxed": -1.81}, {"member": "cell 5, site 157 (InGaZn)", "r²SCAN": -0.13, "HSE06": -0.38, "HISS": -1.07, "HSE06, relaxed": -0.44}, {"member": "cell 5, site 159 (GaZn3)", "r²SCAN": 0.01, "HSE06": -0.04, "DD-PBE0": -0.4, "HISS": -0.32}, {"member": "cell 6, site 117 (In2Zn)", "r²SCAN": -0.76, "HSE06": -0.97, "DD-PBE0": -1.35, "HISS": -1.46, "HSE06, relaxed": -0.98}, {"member": "cell 6, site 78 (InZn3)"}, {"member": "cell 6, site 87 (In3Zn)", "r²SCAN": -1.47, "HSE06": -1.49, "DD-PBE0": -1.85, "HISS": -1.8, "HSE06, relaxed": -1.52}, {"member": "cell 7, site 105 (In2Zn)", "r²SCAN": -0.09, "DD-PBE0": -0.84, "HISS": -1.19}, {"member": "cell 7, site 113 (InGaZn)", "r²SCAN": -0.77, "DD-PBE0": -1.11, "HISS": -0.91, "HSE06, relaxed": -0.83}, {"member": "cell 7, site 71 (In2Ga)", "r²SCAN": -0.07, "HSE06": -0.23, "DD-PBE0": -0.6, "HISS": -0.69, "HSE06, relaxed": -0.24}]}, {"quantity": "the barrier of the lowest hop found at charge +1 (from H on metal to a hydroxyl), in eV", "methods_and_checks": ["Plane-wave PAW DFT, in periodic amorphous cells of about 72 metal atoms that a learned potential quenched and r²SCAN relaxed. r²SCAN found the structures, and the hybrids are single points there. DD-PBE0 has 1/ε∞ of exact exchange, and HISS is a double range-separated hybrid. \"HSE06, relaxed\" is no single point, but has each structure converged again in HSE06. At each charge DFT relaxed starting structures about the site, and for a full shell that stayed there a learned potential proposed more. The lowest form at the site was taken, which needn't be the lowest in the cell. Where hops were searched, it then settled, step by step, into any lower minimum that it reaches with its electrons kept, either over less than 0.2 eV or, if that minimum is no hop away, by a way no higher than its lowest hop. Values are for the settled form unless they say otherwise. Only forms with the H on metal were searched, and a hydroxyl beside trapped electrons may lie lower. Further electrons count as the defect's if a metal within 4.2 Å of the H has a good share of them, so their trap may be a new bond beside it. Some starts at −1 moved metals or an O by 1 to 3 Å to make room for one, and how fast such a form arises is unknown. The learned potential followed up only the first round of those starts, and only where that gave a new or lower form. A hop moves an O or H by over 1.5 Å to another site, or changes what an H is bonded to. It keeps any trapped electrons at every minimum and saddle on its way, and in r²SCAN has a barrier back of at least 0.15 eV. Its barrier is r²SCAN's highest saddle over the start, with no zero-point energy or correction for images. Where it has several, those within 0.1 eV of that one were tested too, and some lower ones, as where its prefactor is large. Its rate adds the waiting time over any of them that lengthens the wait by a quarter or more in some method. An untested one may still be the slowest. A rate is along that one way, and counts no time in any minimum but the start. A hop's end may fall further. A single hop may be undone, so these aren't the activation energies of diffusion. A hop is a site's lowest of its sort in r²SCAN, even where the defect would sooner ionise. A site has no value where none of that sort was converged, and may have none where its search suggests a lower one, so those that have one needn't be typical. Nor has it one in a method in which the hop is shallow, with a filled level at its start or a counted saddle over the conduction edge or within 0.3 eV of it. Against the RPA at the same structures, 36 barriers of defects with H were on average 12% lower in r²SCAN, and 7 to 8% in HSE06 and DD-PBE0, while HISS's scattered by 12%. For 24 of bare vacancies, the root mean square difference was 5% in HSE06 and DD-PBE0, 10% in r²SCAN and 14% in HISS. Converged again in cells eight times as large, in r²SCAN at the lower cutoff, 61 barriers moved by 0.10 eV (root mean square; 12% of their mean), and most where the defect rearranges the film widely. Nine more had saddles whose filled level lay over r²SCAN's conduction edge or within 0.3 eV of it, and at least four of those ionised. Even with their electrons kept at the defect, the nine fell by 25% on average (17% in HSE06 at those structures), and two by over 75%. We found no measured barrier or rate that is known to be this defect's, so these values are unchecked. Models of films' anneals and transistors' drift that were built on like calculations have missed their tests against measurements."], "members": [{"member": "cell 1, site 77 (In3)", "r²SCAN": 1.27, "HSE06": 1.34, "DD-PBE0": 1.37, "HISS": 1.6, "HSE06, relaxed": 1.34}, {"member": "cell 1, site 81 (InGaZn2)", "r²SCAN": 1.36, "HSE06": 1.41, "DD-PBE0": 1.44, "HISS": 1.65, "HSE06, relaxed": 1.44}, {"member": "cell 1, site 93 (In3Zn)", "r²SCAN": 1.2, "HSE06": 1.28, "DD-PBE0": 1.32, "HISS": 1.54, "HSE06, relaxed": 1.28}, {"member": "cell 2, site 106 (Ga2Zn)", "r²SCAN": 0.98, "HSE06": 1.05, "DD-PBE0": 1.08, "HISS": 1.3, "HSE06, relaxed": 1.05}, {"member": "cell 2, site 93 (In2GaZn)", "r²SCAN": 1.49, "HSE06": 1.61, "DD-PBE0": 1.64, "HISS": 1.87, "HSE06, relaxed": 1.6}, {"member": "cell 2, site 97 (InGaZn)", "r²SCAN": 0.82, "HSE06": 0.88, "DD-PBE0": 0.9, "HISS": 1.06, "HSE06, relaxed": 0.87}, {"member": "cell 3, site 115 (In3Ga)", "r²SCAN": 1.11, "HSE06": 1.1, "DD-PBE0": 1.12, "HISS": 1.19, "HSE06, relaxed": 1.1}, {"member": "cell 3, site 116 (In3Ga)", "r²SCAN": 1.26, "HSE06": 1.33, "DD-PBE0": 1.36, "HISS": 1.6, "HSE06, relaxed": 1.34}, {"member": "cell 3, site 140 (In2Zn2)", "r²SCAN": 1.48, "HSE06": 1.54, "DD-PBE0": 1.58, "HISS": 1.87, "HSE06, relaxed": 1.52}, {"member": "cell 4, site 117 (In2Zn2)", "r²SCAN": 0.68, "HSE06": 0.75, "HSE06, relaxed": 0.75}, {"member": "cell 4, site 146 (InGaZn)", "r²SCAN": 1.17, "HSE06": 1.32, "DD-PBE0": 1.35, "HISS": 1.62, "HSE06, relaxed": 1.32}, {"member": "cell 4, site 157 (InGa2)", "note": "Its defect led to a lower form of the cell.", "r²SCAN": 1.28, "HSE06": 1.14, "DD-PBE0": 1.14, "HISS": 1.02, "HSE06, relaxed": 1.13}, {"member": "cell 5, site 114 (Ga2Zn)", "r²SCAN": 1.13, "HSE06": 1.21, "DD-PBE0": 1.25, "HISS": 1.56, "HSE06, relaxed": 1.21}, {"member": "cell 5, site 157 (InGaZn)", "r²SCAN": 1.49, "HSE06": 1.54, "DD-PBE0": 1.57, "HISS": 1.78, "HSE06, relaxed": 1.55}, {"member": "cell 6, site 117 (In2Zn)", "r²SCAN": 1.4, "HSE06": 1.49, "DD-PBE0": 1.53, "HISS": 1.81, "HSE06, relaxed": 1.5}, {"member": "cell 6, site 87 (In3Zn)", "HSE06": 0.84, "DD-PBE0": 0.85, "HSE06, relaxed": 0.8}, {"member": "cell 7, site 105 (In2Zn)", "r²SCAN": 1.28, "HSE06": 1.38, "DD-PBE0": 1.42, "HISS": 1.74, "HSE06, relaxed": 1.38}, {"member": "cell 7, site 113 (InGaZn)", "r²SCAN": 1.36, "HSE06": 1.35, "DD-PBE0": 1.36, "HISS": 1.44, "HSE06, relaxed": 1.35}, {"member": "cell 7, site 71 (In2Ga)", "note": "In r²SCAN it would probably ionise first.", "r²SCAN": 1.34, "HSE06": 1.44, "DD-PBE0": 1.48, "HISS": 1.74, "HSE06, relaxed": 1.48}]}, {"quantity": "the barrier of the lowest hop found at charge +1 (H moves among the metals), in eV", "methods_and_checks": ["Plane-wave PAW DFT, in periodic amorphous cells of about 72 metal atoms that a learned potential quenched and r²SCAN relaxed. r²SCAN found the structures, and the hybrids are single points there. DD-PBE0 has 1/ε∞ of exact exchange, and HISS is a double range-separated hybrid. \"HSE06, relaxed\" is no single point, but has each structure converged again in HSE06. At each charge DFT relaxed starting structures about the site, and for a full shell that stayed there a learned potential proposed more. The lowest form at the site was taken, which needn't be the lowest in the cell. Where hops were searched, it then settled, step by step, into any lower minimum that it reaches with its electrons kept, either over less than 0.2 eV or, if that minimum is no hop away, by a way no higher than its lowest hop. Values are for the settled form unless they say otherwise. Only forms with the H on metal were searched, and a hydroxyl beside trapped electrons may lie lower. Further electrons count as the defect's if a metal within 4.2 Å of the H has a good share of them, so their trap may be a new bond beside it. Some starts at −1 moved metals or an O by 1 to 3 Å to make room for one, and how fast such a form arises is unknown. The learned potential followed up only the first round of those starts, and only where that gave a new or lower form. A hop moves an O or H by over 1.5 Å to another site, or changes what an H is bonded to. It keeps any trapped electrons at every minimum and saddle on its way, and in r²SCAN has a barrier back of at least 0.15 eV. Its barrier is r²SCAN's highest saddle over the start, with no zero-point energy or correction for images. Where it has several, those within 0.1 eV of that one were tested too, and some lower ones, as where its prefactor is large. Its rate adds the waiting time over any of them that lengthens the wait by a quarter or more in some method. An untested one may still be the slowest. A rate is along that one way, and counts no time in any minimum but the start. A hop's end may fall further. A single hop may be undone, so these aren't the activation energies of diffusion. A hop is a site's lowest of its sort in r²SCAN, even where the defect would sooner ionise. A site has no value where none of that sort was converged, and may have none where its search suggests a lower one, so those that have one needn't be typical. Nor has it one in a method in which the hop is shallow, with a filled level at its start or a counted saddle over the conduction edge or within 0.3 eV of it. Against the RPA at the same structures, 36 barriers of defects with H were on average 12% lower in r²SCAN, and 7 to 8% in HSE06 and DD-PBE0, while HISS's scattered by 12%. For 24 of bare vacancies, the root mean square difference was 5% in HSE06 and DD-PBE0, 10% in r²SCAN and 14% in HISS. Converged again in cells eight times as large, in r²SCAN at the lower cutoff, 61 barriers moved by 0.10 eV (root mean square; 12% of their mean), and most where the defect rearranges the film widely. Nine more had saddles whose filled level lay over r²SCAN's conduction edge or within 0.3 eV of it, and at least four of those ionised. Even with their electrons kept at the defect, the nine fell by 25% on average (17% in HSE06 at those structures), and two by over 75%. We found no measured barrier or rate that is known to be this defect's, so these values are unchecked. Models of films' anneals and transistors' drift that were built on like calculations have missed their tests against measurements."], "members": [{"member": "cell 1, site 77 (In3)", "r²SCAN": 2.42, "HSE06": 2.5, "DD-PBE0": 2.52, "HISS": 2.71, "HSE06, relaxed": 2.48}, {"member": "cell 1, site 81 (InGaZn2)", "HSE06": 0.54, "DD-PBE0": 0.54, "HISS": 0.59}, {"member": "cell 1, site 93 (In3Zn)", "r²SCAN": 1.14, "HSE06": 1.29, "DD-PBE0": 1.31, "HISS": 1.55, "HSE06, relaxed": 1.28}, {"member": "cell 2, site 106 (Ga2Zn)", "r²SCAN": 1.59, "HSE06": 1.58, "DD-PBE0": 1.59, "HISS": 1.71, "HSE06, relaxed": 1.58}, {"member": "cell 2, site 97 (InGaZn)", "HSE06": 0.83, "DD-PBE0": 0.82, "HISS": 0.77, "HSE06, relaxed": 0.82}, {"member": "cell 3, site 116 (In3Ga)", "r²SCAN": 2.66, "HSE06": 2.73, "DD-PBE0": 2.77, "HISS": 3.03, "HSE06, relaxed": 2.72}, {"member": "cell 4, site 117 (In2Zn2)", "r²SCAN": 0.85, "HSE06": 0.96, "DD-PBE0": 0.98, "HISS": 1.12}, {"member": "cell 4, site 146 (InGaZn)", "r²SCAN": 2.53, "HSE06": 2.56, "DD-PBE0": 2.57, "HISS": 2.71, "HSE06, relaxed": 2.57}, {"member": "cell 4, site 157 (InGa2)", "note": "Its defect led to a lower form of the cell.", "r²SCAN": 0.88, "HSE06": 0.72, "DD-PBE0": 0.71, "HISS": 0.65, "HSE06, relaxed": 0.72}, {"member": "cell 5, site 114 (Ga2Zn)", "r²SCAN": 2.7, "DD-PBE0": 2.88, "HISS": 3.27, "HSE06, relaxed": 2.82}, {"member": "cell 6, site 117 (In2Zn)", "r²SCAN": 2.05, "HSE06": 2.1, "DD-PBE0": 2.11, "HISS": 2.21, "HSE06, relaxed": 2.09}, {"member": "cell 6, site 87 (In3Zn)", "r²SCAN": 2.01, "HSE06": 1.91, "DD-PBE0": 1.9, "HISS": 1.87}, {"member": "cell 7, site 105 (In2Zn)", "r²SCAN": 1.24, "HSE06": 1.27, "DD-PBE0": 1.28, "HISS": 1.38, "HSE06, relaxed": 1.25}, {"member": "cell 7, site 113 (InGaZn)", "r²SCAN": 2.86, "HSE06": 2.81, "HISS": 2.75, "HSE06, relaxed": 2.81}]}]}